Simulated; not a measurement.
{"formula": "Pd3Pt", "space_group": "Cmmm", "property": "electric field gradients and quadrupole couplings", "method": {"name": "r²SCAN", "program": "our DFT code", "known_error": "These runs use our DFT code's usual PAW data, as the ground state did."}, "notes": ["The gradients are for atoms at rest. Vzz is the tensor's principal value of largest size. A coupling is the size of eQVzz/h, for the isotope's tabulated quadrupole moment Q (Stone, IAEA, INDC(NDS)-0833, 2021). A site's number counts its element's sites in the structure's order.", "Spin–orbit coupling is left out, which can move the gradients at and beside Pt. In our tests it moved some heavy elements' by next to nothing, and Bi's in Bi₂Se₃ by over half.", "We haven't compared a gradient at Pt with measurement, so the known error doesn't cover it.", "The gradients are those of the magnetic state, whose order, uneven filling of the orbitals or slight distortion can give a site a gradient or an asymmetry that the structure's symmetry forbids. Where it makes a site's atoms differ, the largest is given. An NQR line leaves out the hyperfine field of that order, which would split it.", "The remaining notes are on the crystal's structure and ground state.", "The magnetic orders were compared without spin–orbit coupling, which is strong on Pt, and can change which is lowest."], "caution": "Some of these results are doubtful; see the notes after them.", "values": {"sites": {"Pd1": {"Vzz_1e21_V_per_m2": -0.78, "asymmetry": 0.24, "isotope": "105Pd", "quadrupole_coupling_size_MHz": 12.4, "highest_NQR_line_MHz": 3.69}, "Pd2": {"Vzz_1e21_V_per_m2": -0.42, "asymmetry": 1.0, "isotope": "105Pd", "quadrupole_coupling_size_MHz": 6.73, "highest_NQR_line_MHz": 1.78}, "Pt": {"Vzz_1e21_V_per_m2": -0.38, "asymmetry": 0.55, "Vzz_axis": "along b"}}}, "structure": {"cell": {"a": 5.54, "b": 7.861, "c": 2.76}, "sites": [["Pd", "2a", 0, 0, 0], ["Pd", "4f", 0.25, 0.25, 0.5], ["Pt", "2b", 0.5, 0, 0]], "relaxed_in": "r²SCAN", "starting_structure": "a calculated one, made by putting other elements into a structure from the Materials Project or the Crystallography Open Database and relaxing it with the learned potential PET-OMat"}, "ground_state": {"method": "r²SCAN", "program": "our DFT code", "energy_above_hull_meV_per_atom": 0, "magnetic_order": "ferromagnetic"}, "notes_on_the_results": {"notes": ["At Pt, a coarser mesh of k-points changes the gradient by 24%.", "By Löwdin's projections in our DFT code, Pt's d orbitals hold 8.95 electrons, and dxy + dx²−y² − (dxz + dyz)/2 − dz² is −0.03, with z along the axis of Vzz. These counts move charge from anions to cations, so they compare only between sites with like neighbours, and to about 0.03 electron. A positive imbalance makes Vzz more positive, but uneven p orbitals, which aren't counted, often outweigh it.", "The gradient at Pd1, Pd2 and Pt is what is left of large parts that cancel. In our repeats of gradients over 0.3 × 10²¹ V/m² that passed our other checks, our DFT code's and VASP's sizes differed by over a quarter at 3 of 36 sites of Pd.", "At Pd1 and Pd2, a coarser mesh of k-points may change the gradient by up to a quarter, or by 0.04 × 10²¹ V/m² where it is small.", "Where the asymmetry is near 1, Vzz's sign and axis say little.", "The remaining notes are on the crystal's structure and ground state.", "DFT often gives a metal weak moments that the real one lacks, so this one's may not be real."]}, "run_times": {"this_property": ["Our DFT code, r²SCAN single point with electric field gradients (4 atoms, 16,000 k-points, spin-polarised): 3.0 min on 16 vCPUs (Intel Xeon).", "Our DFT code, r²SCAN single point with electric field gradients on a coarser k-mesh as a check (4 atoms, 6,750 k-points, spin-polarised): 52 s on 16 vCPUs (Intel Xeon).", "Our DFT code, r²SCAN single point (4 atoms, 3,456 k-points, spin-polarised): 40 s on 16 vCPUs (AMD EPYC).", "Together these used 73 vCPU-minutes."]}}